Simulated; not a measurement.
{"formula": "CaLaAgSe3", "space_group": "Cmcm", "property": "electric field gradients and quadrupole couplings", "method": {"name": "r²SCAN+rVV10", "program": "dft", "known_error": "In our tests on 74 crystals, 83 quadrupole couplings of various elements lay typically 10% from the measured ones, and within 25% four times in five, though small ones can be far off."}, "notes": ["The gradients are for atoms at rest. Vzz is the tensor's principal value of largest size. A coupling is the size of eQVzz/h, for the isotope's tabulated quadrupole moment Q (Stone, IAEA, INDC(NDS)-0833, 2021). A site's number counts its element's sites in the structure's order.", "The remaining notes are on the crystal's structure and ground state.", "r²SCAN+rVV10 puts Cu's and Ag's filled d levels too high, so such a compound's gap is typically 0.6 to 1.1 eV too narrow, and can close."], "structure": {"cell": {"a": 4.165, "b": 13.494, "c": 11.115}, "sites": [["Ag", "4c", 0, 0.4792, 0.25], ["Ca", "4c", 0, 0.7593, 0.25], ["La", "4a", 0, 0, 0], ["Se", "4c", 0, 0.101, 0.25], ["Se", "8f", 0, 0.3515, 0.0736]], "relaxed_in": "r²SCAN+rVV10", "starting_structure": "a calculated one from the Alexandria database"}, "values": {"sites": {"Ag": {"Vzz_1e21_V_per_m2": 3.35, "asymmetry": 0.05}, "Ca": {"Vzz_1e21_V_per_m2": -1.66, "asymmetry": 0.33, "isotope": "43Ca", "quadrupole_coupling_size_MHz": 1.64, "highest_NQR_line_MHz": 0.347}, "La": {"Vzz_1e21_V_per_m2": 4.25, "asymmetry": 0.07, "Vzz_axis": "at 83° to its shortest bond (to Se)", "isotope": "139La", "quadrupole_coupling_size_MHz": 21.2, "highest_NQR_line_MHz": 4.53}, "Se1": {"Vzz_1e21_V_per_m2": -10.5, "asymmetry": 0.5}, "Se2": {"Vzz_1e21_V_per_m2": 12.1, "asymmetry": 0.02}}}, "ground_state": {"method": "r²SCAN+rVV10", "program": "dft", "energy_above_hull_meV_per_atom": 83, "magnetic_order": "none"}, "notes_on_the_results": {"notes": ["Among the atoms of La, Vzz lies along 2 different directions."]}, "run_times": {"this_property": ["r²SCAN+rVV10 single point with electric field gradients (12 atoms, 144 k-points): 29 s on 4 vCPUs (AMD EPYC)."]}}